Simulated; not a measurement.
{"formula": "HfNiPdAl", "space_group": "P6_3mc", "property": "optical response and colour of a metal", "method": {"name": "r²SCAN", "program": "dft", "known_error": "In our tests on 21 metals, its reflectance near 633 nm missed the measured one by 4 percentage points in the median, but by 19 to 28 in copper, TiN and AuAl₂, and in an earlier test by 38 in VN."}, "notes": ["The spectrum is that of independent particles, without local fields or spin–orbit coupling. The free electrons' damping isn't calculated, but taken as 0.1 eV. The transitions between bands are smeared by 0.1 eV, and their lifetimes, which would smooth peaks and dips, are left out.", "A reflectance is a flat surface's at normal incidence, and the colour is that of its mirror reflection in daylight. They and ε are means over polarisations. The film is free-standing and has that mean ε, and the sunlight is AM1.5G. The sphere is far smaller than the wavelength, and a value for a range is a mean over photon energy. The dip is the lowest clear local minimum from 390 to 750 nm, and its place is only rough.", "The lowest plasmon is taken as the first energy at which ε₁ rises through zero with an ε₂ under 2, or under 5 if that zero is sharp. The strongest peak of energy loss can lie far higher. Over 8 eV ε₁ often grazes zero, so the plasmon can be many eV wide, and another zero could have counted. Its energy hasn't been tested against measurement."], "values": {"unscreened_plasma_energy_of_free_electrons_eV": 4.52, "least_unscreened_plasma_energy_over_polarisations_eV": 3.55, "polarisation_of_plasmon_and_onset": "across c", "lowest_plasmon_eV": 14.28, "interband_onset_eV": null, "reflectance_percent": {"450 nm": 46, "550 nm": 40, "633 nm": 37, "650 nm": 39}, "permittivity_at_633_nm": {"ε1": 3.3, "ε2": 10}, "dip_in_reflectance": {"wavelength_nm": 610, "reflectance_percent": 35}, "interband_ε2": {"0.5 eV": 24, "0.75 eV": 28, "1 eV": 28, "1.25 eV": 17, "1.5 eV": 15, "2 eV": 9.4, "3 eV": 15, "5 eV": 8.3}, "colour_CIELAB": {"L*": 69, "a*": 0, "b*": -8, "C*": 8}, "sunlight_absorbed_by_an_opaque_piece_percent": 48, "daylight_through_a_10_nm_film_percent": 36, "width_of_hyperbolic_range_eV": 0.0, "absorption_of_a_small_sphere_in_water_um2_per_um3": {"400 to 700 nm": 14, "700 to 1350 nm": 8.0}, "mean_interband_ε2_from_800_to_2500_nm": 22}, "structure": {"cell": {"a": 4.161, "c": 8.293}, "sites": [["Hf", "2b", "1/3", "2/3", 0], ["Ni", "2b", "1/3", "2/3", 0.3353], ["Pd", "2b", "1/3", "2/3", 0.6639], ["Al", "2a", 0, 0, 0.2648]], "relaxed_in": "r²SCAN", "starting_structure": "a calculated one from the Open Quantum Materials Database"}, "ground_state": {"method": "r²SCAN", "program": "dft", "energy_above_hull_meV_per_atom": 31, "magnetic_order": "none"}, "notes_on_the_results": {"notes": ["The free electrons' plasma energy is 4.52 eV (4.9 across c and 3.6 along c). The plasmon is given for light polarised across c, where the crystal conducts best. That polarisation's ε₁ first rises through zero at 1.78 eV, but with an ε₂ of 9.6 that is too damped to count as a plasmon. The lowest zero that is sharp, or has little loss, is the plasmon at 14.28 eV.", "Up to 8 eV, the mean ε₂ of the transitions between bands has local peaks of 35 at 0.9 eV and 17 at 2.8 eV. For light polarised across c, the ε₂ of the transitions between bands is already over 1 at 0.3 eV, the lowest energy that is looked at, so no onset is given. A clear window, in which it stays under 1 just above the plasmon, is looked for only where the plasmon lies under 5 eV.", "At 633 nm, depending on the polarisation, it reflects 35% across c and 41% along c, a contrast of 6 points.", "Between 0.5 and 5 eV, a small sphere of it in water absorbs with its most prominent peak at 1.91 eV, where its cross-section for each volume is 15 μm² per μm³ and ε is 1.5 + 9.0i for the polarisation that absorbs most. By 5 eV that cross-section has risen further, to 56. The sphere's plasmon needs ε₁ near −3.5 and a small ε₂.", "From 0.62 eV to 1.78 eV, ε₁ is negative for one polarisation and positive for another, and that is the widest of several such stretches. But to count as hyperbolic it has to be larger in size than ε₂ in both, and no such range is 0.05 eV wide. Within that stretch it comes nearest at 1.32 eV, where ε is −13 + 14i across c and 11 + 21i along c."]}, "run_times": {"this_property": ["r²SCAN single point with independent-particle optics (8 atoms, 726 k-points, 135 bands, k·p interpolation between the k-points): 2.1 min on 4 vCPUs (Intel Xeon)."]}}